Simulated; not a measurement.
{"formula": "Ni2Rh2Zn3", "space_group": "C2/m", "property": "electric field gradients and quadrupole couplings", "method": {"name": "r²SCAN", "program": "our DFT code", "known_error": "In our tests on 74 crystals, 83 quadrupole couplings of various elements lay typically 10% from the measured ones, and within 25% four times in five, though small ones can be far off."}, "notes": ["The gradients are for atoms at rest. Vzz is the tensor's principal value of largest size. A coupling is the size of eQVzz/h, for the isotope's tabulated quadrupole moment Q (Stone, IAEA, INDC(NDS)-0833, 2021). A site's number counts its element's sites in the structure's order.", "The gradient at Ni is less sure than the known error says. In our repeats of gradients over 0.3 × 10²¹ V/m² that passed our other checks, our DFT code's and VASP's sizes differed by over a quarter at 17 of 48 sites of Ni and 12 of 44 of Ir, against 4% of all others."], "caution": "Some of these results are doubtful; see the notes after them.", "structure": {"cell": {"a": 7.822, "b": 3.86, "c": 5.946, "beta": 101.82}, "sites": [["Ni", "4i", 0.138, 0, 0.4331], ["Rh", "4i", 0.2966, 0, 0.8457], ["Zn", "2a", 0, 0, 0], ["Zn", "4i", 0.416, 0, 0.2948]], "relaxed_in": "r²SCAN", "starting_structure": "a calculated one from the Alexandria database"}, "values": {"sites": {"Ni": {"Vzz_1e21_V_per_m2": -2.1, "asymmetry": 0.25, "isotope": "61Ni", "quadrupole_coupling_size_MHz": 8.23, "highest_NQR_line_MHz": 4.15}, "Rh": {"Vzz_1e21_V_per_m2": -2.63, "asymmetry": 0.63}, "Zn1": {"Vzz_1e21_V_per_m2": 3.26, "asymmetry": 0.05, "Vzz_axis": "at 84° to its shortest bond (to Rh)", "isotope": "67Zn", "quadrupole_coupling_size_MHz": 9.63, "highest_NQR_line_MHz": 2.89}, "Zn2": {"Vzz_1e21_V_per_m2": 1.91, "asymmetry": 0.49, "Vzz_axis": "towards a neighbouring Rh", "isotope": "67Zn", "quadrupole_coupling_size_MHz": 5.63, "highest_NQR_line_MHz": 1.62}}}, "ground_state": {"method": "r²SCAN", "program": "our DFT code", "energy_above_hull_meV_per_atom": 109, "magnetic_order": "none"}, "notes_on_the_results": {"notes": ["At Ni and Rh, a coarser mesh of k-points may change the gradient by up to a quarter, or by 0.04 × 10²¹ V/m² where it is small."]}, "run_times": {"this_property": ["Our DFT code, r²SCAN single point with electric field gradients, 2 runs (7 atoms): 17 s (2,304 k-points) and 31 s (4,704 k-points) on 16 vCPUs (AMD EPYC)."]}}